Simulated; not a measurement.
{"formula": "SrCuZn(PO4)2", "space_group": "P-1", "property": "magnetic ground state among collinear orders", "method": {"name": "r²SCAN", "program": "dft", "known_error": "On insulators without a U in our tests, it told rightly whether a magnet has a net moment or is an antiferromagnet in 124 of 135, missed measured ordered moments by 0.4 μB on average, and gave an order to 9 of 22 that really have none. Its competing phases and elements may have used one too. Put on one zero, their energies agreed within 0.13 meV per atom in nine of ten, but about one magnetic run in fifty ended in another state."}, "notes": ["The moments are spins alone, and a site's is that within a sphere whose radius is about 0.4 of its atom's shortest bond.", "A label such as O1 counts that element's sites, in the structure's order."], "caution": "Some of these results are doubtful; see the notes after them.", "values": {"magnetic_order": "antiferromagnetic", "kind_of_order_is_decided_in_this_method": false, "net_moment_μB_per_formula_unit": 0.0, "site_moments_μB": {"Cu": [0.71, -0.71], "O1": [0.05, -0.05], "O2": [0.05, -0.05], "O3": [0.05, -0.05], "O7": [0.06, -0.06]}, "list_of_orders": [{"order": "spins opposed in none of the Cu–Cu pairs at 2.93 Å, all at 4.41 Å and all at 7.86 Å", "energy_meV_per_magnetic_atom": -0.4}, {"order": "spins opposed in none of the Cu–Cu pairs at 2.93 Å, all at 4.41 Å and none at 7.86 Å", "energy_meV_per_magnetic_atom": -0.4}, {"order": "spins opposed in all of the Cu–Cu pairs at 2.93 Å, all at 4.41 Å and none at 7.86 Å", "energy_meV_per_magnetic_atom": -0.2}, {"order": "the ground state's order (spins opposed in all of the Cu–Cu pairs at 2.93 Å, all at 4.41 Å and all at 7.86 Å)", "energy_meV_per_magnetic_atom": -0.2}, {"order": "parallel spins", "energy_meV_per_magnetic_atom": 0}]}, "structure": {"cell": {"a": 5.56, "b": 6.684, "c": 9.126, "alpha": 109.11, "beta": 102.11, "gamma": 99.53}, "sites": [["Sr", "2i", 0.2443, 0.2004, 0.4402], ["Cu", "2i", 0.1368, 0.8496, 0.0446], ["Zn", "2i", 0.4988, 0.405, 0.1408], ["P", "2i", 0.1045, 0.5758, 0.2603], ["P", "2i", 0.3413, 0.0248, 0.7981], ["O", "2i", 0.1209, 0.9307, 0.8552], ["O", "2i", 0.1261, 0.4069, 0.0998], ["O", "2i", 0.1499, 0.8013, 0.2476], ["O", "2i", 0.1569, 0.481, 0.7095], ["O", "2i", 0.2436, 0.9877, 0.6214], ["O", "2i", 0.318, 0.5635, 0.3911], ["O", "2i", 0.4439, 0.0984, 0.1762], ["O", "2i", 0.4609, 0.2707, 0.9054]], "relaxed_in": "r²SCAN", "starting_structure": "a calculated one from the Materials Project"}, "ground_state": {"method": "r²SCAN", "program": "dft", "energy_above_hull_meV_per_atom": 14}, "notes_on_the_results": {"notes": ["By their coarse meshes of k-points, the list's energies can be several meV off.", "The lowest orders that were compared lie within 1 meV per magnetic atom of each other, so in this method the crystal would order only below about 10 K, if at all, unless other pairs of spins couple more strongly.", "The magnetic order is undecided, since the lowest states are too close to rank with confidence. One of them has a net moment of 1.0 μB per formula unit, and the values are for another. Spins are opposed in all of the Cu–Cu pairs at 2.93 Å. The spins form alternating (0 1 −1) layers, 2.4 to 3.7 Å apart.", "This is the lowest state found from 17 collinear starts. The list's distances and energies, per Cu, are from rougher runs with fewer k-points, on the structure relaxed from parallel spins. With the full k-points, and relaxed only where that promised a gain, this state lies 0.2 meV per Cu below parallel spins. Relaxing this order promised next to no gain, so its structure is the one to which the parallel start relaxed. The order that is lowest in the list has no final run to set against this one, so the pattern of the opposed spins is in doubt. The gap depends on the order: in r²SCAN and on the same k-points, another state, with a net moment of 1.0 μB per formula unit, has a gap that is 0.10 eV narrower. In the rougher runs, an opposed order at +0.1 meV per Cu has a gap in r²SCAN that is 0.16 eV wider than parallel spins'. The list leaves out further states, from 0.0 up.", "Without a U, the gap in r²SCAN of a compound with moments on an open d shell can be several times too narrow."]}}